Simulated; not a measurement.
{"formula": "EuHgSn", "space_group": "P6_3mc", "property": "shifts of the vibrations at Γ with pressure", "method": {"name": "harmonic modes at Γ, from force constants by displacements in r²SCAN, in cells with 2% less and more volume, with the shape and atoms relaxed, in the same magnetic order", "program": "The DFT code, with our own scripts for the modes and their slopes", "known_error": "In our only test on a metal, Sb, the slope was nearly twice the measured one, while in 14 insulators without moments, half of 62 measured slopes, all under 10 cm⁻¹ per GPa, were met within 0.4."}, "notes": ["A Grüneisen parameter is −d ln ν/d ln V, and a slope is that times the frequency over the bulk modulus, both at zero pressure and 0 K.", "In our tests, two codes' Grüneisen parameters differed by up to 0.15 for lines above 170 cm⁻¹, and mostly by up to 0.4 for those from 90 to 150, and none under 90 was compared. For a line near 90 cm⁻¹ that pressure softens fast, they were −5.9 and −4.4.", "In our tests on 20 non-magnetic metals in r²SCAN, 1.5 times the k-points along each axis changed the highest line's Grüneisen parameter by 3% or less in 18, and by 10 and 14% in the other two.", "The k-points can move a metal's low modes far: in our tests a denser mesh raised one by half in one metal, and made a large imaginary one real in another.", "The values leave out spin–orbit coupling.", "The remaining notes are on the crystal's structure and ground state.", "r²SCAN puts Eu's filled 4f levels too high, which narrows the gap of a compound of divalent Eu or closes it, and its volume can be 5% too small.", "r²SCAN can choose the wrong magnetic order in a metal."], "caution": "Some of these results are doubtful; see the notes after them.", "structure": {"cell": {"a": 4.919, "c": 7.916}, "sites": [["Eu", "2a", 0, 0, 0], ["Hg", "2b", "1/3", "2/3", 0.1946], ["Sn", "2b", "1/3", "2/3", 0.7841]], "relaxed_in": "r²SCAN", "starting_structure": "a calculated one from the Materials Project"}, "values": {"highest_mode_slope_cm-1_per_GPa": 4.8, "highest_mode_gruneisen_parameter": 1.7, "least_gruneisen_parameter_of_modes_from_50_cm-1": 1.5, "modes": [{"frequency_cm-1": 55, "symmetry": "B1", "allowed_in": "neither Raman nor infrared", "gruneisen_parameter": 2.1, "slope_cm-1_per_GPa": 2.5, "kinetic_energy_and_motion": "Hg 100%"}, {"frequency_cm-1": 56, "symmetry": "E2", "allowed_in": "Raman", "gruneisen_parameter": 1.9, "slope_cm-1_per_GPa": 2.4, "kinetic_energy_and_motion": "Hg 73%"}, {"frequency_cm-1": 68, "symmetry": "A1", "allowed_in": "Raman and infrared", "gruneisen_parameter": 2.1, "slope_cm-1_per_GPa": 3.1, "kinetic_energy_and_motion": "Hg 54%, Eu 40%"}, {"frequency_cm-1": 80, "symmetry": "E2", "allowed_in": "Raman", "gruneisen_parameter": 1.8, "slope_cm-1_per_GPa": 3.2, "kinetic_energy_and_motion": "Eu 78%, Sn 19%"}, {"frequency_cm-1": 96, "symmetry": "E1", "allowed_in": "Raman and infrared", "gruneisen_parameter": 1.8, "slope_cm-1_per_GPa": 3.8, "kinetic_energy_and_motion": "Eu 61%, Hg 39%"}, {"frequency_cm-1": 98, "symmetry": "B1", "allowed_in": "neither Raman nor infrared", "gruneisen_parameter": 1.7, "slope_cm-1_per_GPa": 3.7, "kinetic_energy_and_motion": "Sn 77%, Eu 23%"}, {"frequency_cm-1": 98, "symmetry": "A1", "allowed_in": "Raman and infrared", "gruneisen_parameter": 1.7, "slope_cm-1_per_GPa": 3.8, "kinetic_energy_and_motion": "Sn 69%, Eu 28%"}, {"frequency_cm-1": 102, "symmetry": "B1", "allowed_in": "neither Raman nor infrared", "gruneisen_parameter": 1.5, "slope_cm-1_per_GPa": 3.3, "kinetic_energy_and_motion": "Eu 77%, Sn 23%"}, {"frequency_cm-1": 131, "symmetry": "E1", "allowed_in": "Raman and infrared", "gruneisen_parameter": 1.7, "slope_cm-1_per_GPa": 4.8, "kinetic_energy_and_motion": "Sn 74%, Hg 19%"}, {"frequency_cm-1": 133, "symmetry": "E2", "allowed_in": "Raman", "gruneisen_parameter": 1.7, "slope_cm-1_per_GPa": 4.8, "kinetic_energy_and_motion": "Sn 68%, Hg 23%"}], "bulk_modulus_GPa": 45, "percent_change_of_axes_for_1_percent_of_volume": {"a": 0.21, "c": 0.58}}, "ground_state": {"method": "r²SCAN", "program": "dft", "energy_above_hull_meV_per_atom": 0, "magnetic_order": "ferromagnetic", "kind_of_order_is_decided_in_this_method": false}, "notes_on_the_results": {"notes": ["If it's really a metal, free electrons largely hide the infrared lines.", "A separate calculation of its harmonic spectrum, by frozen waves, found no imaginary mode at its own wavevectors.", "The remaining notes are on the crystal's structure and ground state.", "Learned potentials relaxed some other structures of this formula and put them higher, and DFT didn't calculate them, so one may still be lower.", "The magnetic order is undecided, since the lowest states are too close to rank with confidence.", "Spin–orbit coupling takes the ground state's density of states at the Fermi level from 0.14 to 0.18 per eV per atom."]}, "run_times": {"this_property": ["r²SCAN relaxation in a fixed cell, 5 runs (6 atoms, 700 k-points, spin-polarised): from 19 s (1 step) to 36 s (3 steps) on 16 vCPUs (AMD EPYC), summing to 2.1 min.", "r²SCAN finite-difference Γ-point phonons with their ground state, 3 runs (6 atoms, 700 k-points, spin-polarised): 5.2 to 5.6 min each on 16 vCPUs (Intel Xeon), summing to 16 min.", "Together these used 4.9 vCPU-hours."]}}